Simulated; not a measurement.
{"formula": "Ca2La2MgTi3O12", "space_group": "P1", "property": "electric field gradients and quadrupole couplings", "method": {"name": "r²SCAN", "program": "dft", "known_error": "In our tests on 74 crystals, 83 quadrupole couplings of various elements lay typically 10% from the measured ones, and within 25% four times in five, though small ones can be far off."}, "notes": ["The gradients are for atoms at rest. Vzz is the tensor's principal value of largest size. A coupling is the size of eQVzz/h, for the isotope's tabulated quadrupole moment Q (Stone, IAEA, INDC(NDS)-0833, 2021). A site's number counts its element's sites in the structure's order.", "The remaining notes are on the crystal's structure and ground state.", "The gap in r²SCAN is typically 20 to 30% too narrow, by our tests."], "caution": "Some of these results are doubtful; see the notes after them.", "values": {"sites": {"Ca1": {"Vzz_1e21_V_per_m2": -2.11, "asymmetry": 0.13, "isotope": "43Ca", "quadrupole_coupling_size_MHz": 2.08, "highest_NQR_line_MHz": 0.445}, "Ca2": {"Vzz_1e21_V_per_m2": -2.38, "asymmetry": 0.2, "isotope": "43Ca", "quadrupole_coupling_size_MHz": 2.35, "highest_NQR_line_MHz": 0.502}, "La1": {"Vzz_1e21_V_per_m2": -10.1, "asymmetry": 0.69, "Vzz_axis": "at 36° to its shortest bond (to O)", "isotope": "139La", "quadrupole_coupling_size_MHz": 50.3, "highest_NQR_line_MHz": 10.2}, "La2": {"Vzz_1e21_V_per_m2": -10.6, "asymmetry": 0.51, "Vzz_axis": "at 34° to its shortest bond (to O)", "isotope": "139La", "quadrupole_coupling_size_MHz": 52.9, "highest_NQR_line_MHz": 11.0}, "Mg": {"Vzz_1e21_V_per_m2": -0.3, "asymmetry": 0.93, "isotope": "25Mg", "quadrupole_coupling_size_MHz": 1.46, "highest_NQR_line_MHz": 0.391}, "Ti1": {"Vzz_1e21_V_per_m2": 6.2, "asymmetry": 0.09, "isotope": "49Ti", "quadrupole_coupling_size_MHz": 37.0, "highest_NQR_line_MHz": 7.93}, "Ti2": {"Vzz_1e21_V_per_m2": -1.16, "asymmetry": 0.44, "isotope": "49Ti", "quadrupole_coupling_size_MHz": 6.94, "highest_NQR_line_MHz": 1.46}, "Ti3": {"Vzz_1e21_V_per_m2": -7.36, "asymmetry": 0.15, "isotope": "49Ti", "quadrupole_coupling_size_MHz": 43.9, "highest_NQR_line_MHz": 9.39}, "O1": {"Vzz_1e21_V_per_m2": 1.92, "asymmetry": 0.68, "isotope": "17O", "quadrupole_coupling_size_MHz": 1.19, "highest_NQR_line_MHz": 0.332}, "O2": {"Vzz_1e21_V_per_m2": 0.94, "asymmetry": 0.73, "isotope": "17O", "quadrupole_coupling_size_MHz": 0.579, "highest_NQR_line_MHz": 0.16}, "O3": {"Vzz_1e21_V_per_m2": 1.87, "asymmetry": 0.6, "isotope": "17O", "quadrupole_coupling_size_MHz": 1.15, "highest_NQR_line_MHz": 0.326}, "O4": {"Vzz_1e21_V_per_m2": 2.19, "asymmetry": 0.55, "isotope": "17O", "quadrupole_coupling_size_MHz": 1.35, "highest_NQR_line_MHz": 0.386}, "O5": {"Vzz_1e21_V_per_m2": -2.2, "asymmetry": 0.37, "isotope": "17O", "quadrupole_coupling_size_MHz": 1.36, "highest_NQR_line_MHz": 0.398}, "O6": {"Vzz_1e21_V_per_m2": 1.24, "asymmetry": 0.75, "isotope": "17O", "quadrupole_coupling_size_MHz": 0.768, "highest_NQR_line_MHz": 0.212}, "O7": {"Vzz_1e21_V_per_m2": -0.57, "asymmetry": 0.96, "isotope": "17O", "quadrupole_coupling_size_MHz": 0.355, "highest_NQR_line_MHz": 0.095}, "O8": {"Vzz_1e21_V_per_m2": 1.79, "asymmetry": 0.96, "isotope": "17O", "quadrupole_coupling_size_MHz": 1.11, "highest_NQR_line_MHz": 0.294}, "O9": {"Vzz_1e21_V_per_m2": 0.89, "asymmetry": 0.27, "isotope": "17O", "quadrupole_coupling_size_MHz": 0.55, "highest_NQR_line_MHz": 0.163}, "O10": {"Vzz_1e21_V_per_m2": -2.05, "asymmetry": 0.58, "isotope": "17O", "quadrupole_coupling_size_MHz": 1.27, "highest_NQR_line_MHz": 0.36}, "O11": {"Vzz_1e21_V_per_m2": 1.46, "asymmetry": 0.6, "isotope": "17O", "quadrupole_coupling_size_MHz": 0.902, "highest_NQR_line_MHz": 0.255}, "O12": {"Vzz_1e21_V_per_m2": -2.23, "asymmetry": 0.63, "isotope": "17O", "quadrupole_coupling_size_MHz": 1.38, "highest_NQR_line_MHz": 0.388}}}, "structure": {"cell": {"a": 5.471, "b": 5.535, "c": 7.757, "alpha": 89.87, "beta": 89.9, "gamma": 89.79}, "sites": [["Ca", "1a", 0, 0, 0], ["Ca", "1a", 0.496, 0.4152, 0.4827], ["La", "1a", 0.0098, 0.9339, 0.4813], ["La", "1a", 0.5153, 0.4963, 0.0036], ["Mg", "1a", 0.505, 0.9598, 0.2416], ["Ti", "1a", 0.0053, 0.4599, 0.244], ["Ti", "1a", 0.0151, 0.4632, 0.7406], ["Ti", "1a", 0.5139, 0.9675, 0.7452], ["O", "1a", 0.0736, 0.4408, 0.9878], ["O", "1a", 0.2115, 0.1801, 0.2764], ["O", "1a", 0.2186, 0.1783, 0.7038], ["O", "1a", 0.2862, 0.6606, 0.2832], ["O", "1a", 0.2864, 0.6674, 0.6991], ["O", "1a", 0.4233, 0.94, 0.981], ["O", "1a", 0.5734, 0.9784, 0.5029], ["O", "1a", 0.7216, 0.2417, 0.7828], ["O", "1a", 0.7271, 0.2529, 0.2081], ["O", "1a", 0.7921, 0.7446, 0.7837], ["O", "1a", 0.8045, 0.7418, 0.2008], ["O", "1a", 0.9239, 0.4716, 0.4962]], "relaxed_in": "r²SCAN", "starting_structure": "a calculated one from the Materials Project"}, "ground_state": {"method": "r²SCAN", "program": "dft", "energy_above_hull_meV_per_atom": 14, "magnetic_order": "none"}, "notes_on_the_results": {"notes": ["Where the asymmetry is near 1, Vzz's sign and axis say little.", "The remaining notes are on the crystal's structure and ground state.", "Learned potentials relaxed some other structures of this formula and put them higher, and DFT didn't calculate them, so one may still be lower."]}, "run_times": {"this_property": ["r²SCAN single point with electric field gradients (20 atoms, 168 k-points): 21 s on 16 vCPUs (AMD EPYC)."]}}